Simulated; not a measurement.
{"material": "amorphous Ge₂₈S₅₂Se₂₀", "nominal_atomic_percent": {"Ge": 28.0, "S": 52.0, "Se": 20.0}, "how_its_cells_were_made": "A learned potential (a NEP) cooled 6 melts of about 100 atoms (starting temperature 1200 K) at 0.7 K/ps, under 0.3 GPa, and another, PET-MAD, annealed them. VASP, in r²SCAN+rVV10 without spin, then relaxed each glass's atoms and volume at 0 K. The melts were cooled under a load, which was chosen to bring six trial glasses near their measured densities. So fast a quench leaves more disorder than a real glass has, and the composition may really crystallise or unmix.", "cell": "Number 1 of 6. One cell's values scatter about the glass's.", "atoms_in_the_cell": {"Ge": 28, "S": 52, "Se": 20}, "structure": {"method": "A learned potential's quench, last relaxed in r²SCAN+rVV10 by our DFT code.", "cubic_cell_side_angstrom": 14.281, "positions_angstrom": {"Ge": [[10.69, 12.36, 0.22], [13.5, 3.66, 6.37], [10.84, 9.47, 9.37], [11.18, 3.51, 12.1], [3.4, 0.13, 9.63], [3.54, 13.04, 6.29], [12.65, 3.38, 2.96], [12.78, 11.38, 2.73], [11.35, 0.39, 10.71], [7.25, 6.82, 13.72], [8.53, 4.48, 11.57], [1.86, 5.54, 7.62], [1.99, 9.56, 11.48], [6.0, 8.73, 1.83], [5.86, 1.91, 3.07], [5.02, 7.04, 8.08], [8.19, 8.21, 7.49], [12.83, 8.11, 2.01], [5.22, 12.78, 3.44], [10.23, 2.23, 5.5], [7.62, 14.13, 0.83], [9.84, 12.18, 11.21], [2.07, 2.1, 7.06], [13.64, 9.79, 10.21], [4.98, 5.15, 1.42], [4.29, 9.02, 13.2], [12.12, 5.77, 0.44], [5.36, 0.62, 11.87]], "S": [[13.08, 9.18, 5.14], [9.57, 0.49, 6.77], [3.17, 4.7, 0.14], [5.74, 2.71, 12.61], [10.66, 11.07, 2.04], [9.42, 11.14, 13.12], [12.2, 1.06, 8.77], [2.14, 8.51, 13.44], [3.55, 11.29, 3.14], [13.86, 2.62, 1.24], [9.09, 10.86, 9.57], [12.52, 11.17, 4.96], [7.32, 1.97, 1.43], [11.26, 7.85, 0.44], [12.63, 5.09, 12.68], [3.75, 0.96, 6.19], [8.56, 10.08, 6.24], [0.59, 11.27, 11.36], [8.83, 6.64, 12.19], [4.37, 7.21, 2.05], [11.37, 14.03, 7.42], [9.28, 3.22, 13.24], [11.85, 8.99, 11.29], [5.62, 0.47, 9.64], [10.17, 7.61, 8.36], [12.02, 12.59, 11.13], [4.96, 3.95, 3.31], [12.61, 10.41, 8.34], [14.21, 4.64, 8.29], [1.18, 7.32, 6.44], [2.1, 1.91, 9.28], [11.79, 8.06, 4.03], [7.97, 8.28, 0.95], [2.87, 2.69, 0.4], [4.29, 0.38, 2.68], [9.15, 0.01, 10.89], [9.82, 0.1, 0.54], [0.08, 1.58, 6.21], [0.98, 8.3, 9.94], [8.34, 3.28, 4.92], [5.31, 7.12, 12.67], [6.31, 9.59, 3.85], [14.17, 9.85, 1.91], [5.64, 12.61, 5.65], [10.22, 4.09, 10.16], [14.05, 6.31, 1.45], [2.88, 7.62, 5.33], [6.21, 5.37, 7.19], [4.12, 10.18, 11.28], [7.02, 4.92, 0.56], [5.15, 10.32, 0.49], [12.44, 1.7, 12.13]], "Se": [[13.96, 4.8, 4.34], [2.1, 12.08, 4.65], [8.53, 9.18, 4.25], [2.94, 4.1, 6.12], [13.56, 13.42, 1.93], [6.86, 1.65, 5.22], [3.09, 14.17, 11.96], [11.19, 3.95, 6.78], [12.97, 12.83, 13.98], [6.59, 8.39, 9.25], [7.36, 12.44, 2.5], [2.8, 12.42, 8.44], [7.53, 6.59, 5.87], [1.61, 2.31, 2.15], [10.81, 4.36, 1.82], [3.36, 6.0, 9.44], [6.37, 13.26, 13.27], [11.7, 1.39, 3.86], [6.3, 3.93, 10.87], [4.23, 8.76, 6.67]]}}, "density": {"method": "The volume that VASP's r²SCAN+rVV10 gave after the learned potential's quench.", "known_error": "It was about 4% under the measured density in 32 chalcogenide glasses and films.", "g_per_cm3": 3.01}, "thermal_conductivity": {"method": "Calculated by the harmonic theory of Allen and Feldman, in r²SCAN+rVV10 without spin, by our plane-wave PAW DFT code. That relaxed the cell's atoms again at its volume, to 0.003 eV/Å, and found its force constants by perturbation theory, at 300 eV and Γ. They were interpolated to 4×4×4 wavevectors, with the long-ranged forces of the Born charges. A mode's diffusivity sums its couplings to the others by the heat flux, and we gave that sum's delta function a Gaussian's standard deviation of 0.56 meV, which is four spacings of the lower half of the modes. The modes have Bose–Einstein statistics, and the structure is frozen at every temperature. Anharmonicity, the long free paths of sound waves, any electrons' heat and a film's interfaces are left out.", "known_error": "It usually reads low, and it failed its check on changes. For about 35 chalcogenide glasses and films at room temperature, it gave a median of about 0.75 of the measured value, and 0.6 to 1.15 for eight in ten. Most bulk selenides read about 0.7, as did Ge₂Sb₂Te₅, the best-measured film, while one laboratory's films and two Te-rich glasses mostly read high. It followed the changes among bulk Ge–Ga–Se glasses, but among like tellurides it did worse than assuming none. Other temperatures are unchecked, and many such glasses soften or crystallise below 600 K.", "at_300_k_w_per_m_k": 0.166, "along_x_y_and_z_at_300_k_w_per_m_k": [0.18, 0.144, 0.173], "by_temperature_w_per_m_k": {"100 K": 0.137, "150 K": 0.151, "200 K": 0.159, "250 K": 0.163, "300 K": 0.166, "400 K": 0.168, "500 K": 0.17, "600 K": 0.171}}, "dielectric_response": {"method": "Perturbation theory in r²SCAN+rVV10 by our DFT code, on one shifted k-point, with the ions' part from the harmonic modes at Γ. One soft mode can dominate that part in a cell.", "known_error": "These weren't checked against measurements, and defect levels in a quenched cell's gap can inflate them. In 99 chalcogenide cells the electronic constant was a median 6% above that of a method in VASP, and the static one 9%.", "electronic_dielectric_constant": 4.66, "static_dielectric_constant": 6.14, "mean_born_charges_e": {"Ge": 2.45, "S": -1.07, "Se": -0.64}}, "run_times": ["r²SCAN+rVV10 relaxation, perturbation theory with a field and Allen–Feldman sums in our DFT code (100 atoms): 836 s on 16 vCPUs (AMD EPYC)."]}